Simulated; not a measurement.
{"formula": "Zn2SnO4", "space_group": "Imma", "property": "orbital make-up of the electronic states", "method": {"name": "r²SCAN, with Löwdin's projections of the states", "program": "our DFT code", "known_error": "In our tests on 61 crystals, our DFT code and VASP agreed within 0.05 eV on a centre and 1 point on a share nine times in ten, but another choice of orbitals often changes a share by 10 to 60% of itself, and typically moves a centre by 0.1 eV, or by 0.3 for an early metal's d and 0.7 for a metal's p."}, "notes": ["Our DFT code projects the states on free atoms' orbitals, made orthogonal by Löwdin's method, and our own script averages over energy, so counts and shares are approximate.", "A shell's centre is the mean energy of the middle 80% of its filled states, over all its element's atoms, and its marks are the means around their 10% and 90% points. Its count includes its share of the bonds, so a formally empty shell has one too.", "What a shell has below the lowest energy that is counted, as in the 2s bands of N, O and F, is left out, so its count can be short.", "In our tests against measurement (in arXiv:1505.05245 and arXiv:2007.11150), r²SCAN put the d states of Zn and Cd 1.6 to 3.2 eV too high.", "Energies are from the valence-band top, and states are counted down to −12 eV, or −17 for Zn 3d and Sn 5s. A shell may have gaps between its marks, so its centre is a mean and needn't be a level. Weight in a distant band can pull a mark far out, and the centre too.", "The shares of the highest filled and the lowest empty state are means over any states that are degenerate with them. Those within 0.3 eV can differ, since a flatter band nearby can outweigh that state.", "These states are calculated without spin–orbit coupling, which would split Sn 5p.", "The remaining notes are on the crystal's structure and ground state.", "The gap of an oxide of Zn, Cd, In or tetravalent Sn in r²SCAN is often half the real one."], "caution": "Some of these results are doubtful; see the notes after them.", "values": {"filled_shells": {"Zn 3d": {"electrons_per_atom": 9.9, "centre_eV": -4.55, "lower_mark_eV": -5.6, "upper_mark_eV": -2.5}, "Sn 5s": {"electrons_per_atom": 0.6, "centre_eV": -6.88, "lower_mark_eV": -7.5, "upper_mark_eV": -4.2}, "Sn 5p": {"electrons_per_atom": 0.9, "centre_eV": -4.53, "lower_mark_eV": -6.2, "upper_mark_eV": -2.4}, "O 2p": {"electrons_per_atom": 5.2, "centre_eV": -3.09, "lower_mark_eV": -6.1, "upper_mark_eV": -0.9}}, "shares_within_0.3_eV_of_the_valence_band_top_percent": {"O 2p": 80, "Zn 3d": 19, "the rest": 1}, "shares_within_0.3_eV_of_the_conduction_band_bottom_percent": {"Sn 5s": 21, "O 2p": 10, "the rest": 69}, "shares_of_the_highest_filled_state_percent": {"O 2p": 81, "Zn 3d": 18, "the rest": 1}, "shares_of_the_lowest_empty_state_percent": {"Sn 5s": 21, "O 2p": 5, "the rest": 74}}, "structure": {"cell": {"a": 5.996, "b": 6.236, "c": 8.672}, "sites": [["Zn", "4c", 0.25, 0.25, 0.25], ["Zn", "4e", 0, 0.25, 0.641], ["Sn", "4a", 0, 0, 0], ["O", "8h", 0, 0.0168, 0.2348], ["O", "8i", 0.2332, 0.25, 0.0008]], "relaxed_in": "r²SCAN", "starting_structure": "a calculated one from the Materials Project"}, "ground_state": {"method": "r²SCAN", "program": "our DFT code", "energy_above_hull_meV_per_atom": 19, "magnetic_order": "none"}, "notes_on_the_results": {"notes": ["The rest of the states lies in shells that aren't named, such as most elements' outer s, or in no orbital, as between the atoms. At the conduction-band bottom it is so large that the named shells are a poor description. Most metals' empty p shells aren't projected on, so their neighbours' counts and shares take in part of that weight.", "The remaining notes are on the crystal's structure and ground state.", "Learned potentials relaxed some other structures of this formula and put them higher, and DFT didn't calculate them, so one may still be lower."]}, "run_times": {"this_property": ["Our DFT code, r²SCAN single point with density of states (14 atoms, 6×6×6 k-mesh, 13×13×13 k-mesh for the density of states): 17 s on 16 vCPUs (AMD EPYC)."]}}